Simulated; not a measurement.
{"formula": "Ta2Ru3Sn", "space_group": "Pmmm", "property": "magnetic ground state among collinear orders", "method": {"name": "r²SCAN", "program": "dft", "known_error": "On metals with no moment on V to Ni or in an f shell in our tests, it told rightly whether a magnet has a net moment or is an antiferromagnet in 4 of 7, gave moments to 7 of 18 that have no magnetic order, and made weak magnets' moments several times too large. Its competing phases and elements may have used any of our builds. Put on one zero, their energies agreed within 0.13 meV per atom in nine of ten, but about one magnetic run in fifty ended in another state."}, "notes": ["The values leave out spin–orbit coupling."], "values": {"magnetic_order": "none", "kind_of_order_is_decided_in_this_method": true, "net_moment_μB_per_formula_unit": 0.0}, "structure": {"cell": {"a": 3.05, "b": 3.422, "c": 9.184}, "sites": [["Ta", "2q", 0, 0, 0.1671], ["Ru", "1f", 0.5, 0.5, 0], ["Ru", "2t", 0.5, 0.5, 0.3272], ["Sn", "1c", 0, 0, 0.5]], "relaxed_in": "r²SCAN", "starting_structure": "a calculated one from the Alexandria database"}, "ground_state": {"method": "r²SCAN", "program": "dft", "energy_above_hull_meV_per_atom": 95}, "notes_on_the_results": {"notes": ["The crystal's relaxation began in space group P4/mmm with 6 atoms in the primitive cell, and didn't keep that symmetry.", "No lower state came from starting with parallel or opposed spins. The first, coarse run had moments, which died in the relaxation."]}}